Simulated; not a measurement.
{"formula": "Pb2Nb2O3(SeO3)4", "space_group": "C2/c", "property": "the gap in a hybrid made for molecules, with unscreened exchange at long range", "method": {"name": "a long-range corrected hybrid, starting from the crystal as relaxed in r²SCAN", "program": "dft", "settings": {"hybrid": "LC-wPBE"}, "run_in": "LC-ωPBE", "as_run": ["The DFT code calculated the crystal as relaxed in r²SCAN, with no atom moved, in LC-ωPBE, which has no exact exchange at short range and 100% at long range, on PBE."], "in_general": "CAM-B3LYP (Yanai et al., 2004) and LC-ωPBE (Vydrov and Scuseria, 2006) lack a crystal's screening. Spin–orbit coupling and zero-point motion are left out. Allowing for those, in our tests CAM-B3LYP's gaps were 1 to 3 eV too wide in semiconductors and main-group oxides, and LC-ωPBE's 4 to 5, reaching 5 and 7 with partly filled d shells. CAM-B3LYP was within about 1 eV in alkali halides and alkaline-earth fluorides. The DFT code gives the levels and the moments. Our own scripts find the band edges, taking levels between the k-mesh's points from a like hybrid of shorter range.", "caveats": ["Spin–orbit coupling, which is left out, may narrow this gap. In our tests on 186 insulators with lead, pooled over methods from PBE and r²SCAN to hybrids and G₀W₀, it took 0.3 eV off the gap in the median, and up to 1.4."]}, "notes": ["The DFT code calculated the crystal as relaxed in r²SCAN, with no atom moved, in LC-ωPBE, which has no exact exchange at short range and 100% at long range, on PBE."], "values": {"band_gap_by_LC-ωPBE_in_eV": 8.94}, "structure": {"cell": {"a": 26.686, "b": 7.062, "c": 7.706, "beta": 94.37}, "sites": [["Pb", "8f", 0.2033, 0.1111, 0.3125], ["Nb", "8f", 0.071, 0.492, 0.2385], ["Se", "8f", 0.0797, 0.0754, 0.5147], ["Se", "8f", 0.1888, 0.3911, 0.9384], ["O", "4e", 0, 0.4974, 0.25], ["O", "8f", 0.0747, 0.2286, 0.6891], ["O", "8f", 0.0754, 0.2236, 0.3363], ["O", "8f", 0.0753, 0.4259, 0.0149], ["O", "8f", 0.1407, 0.0221, 0.5307], ["O", "8f", 0.1485, 0.4957, 0.2866], ["O", "8f", 0.217, 0.2343, 0.813], ["O", "8f", 0.2339, 0.4373, 0.4515]], "relaxed_in": "r²SCAN", "starting_structure": "a measured one from the Crystallography Open Database"}, "notes_on_the_results": {"notes": ["Band gap (LC-ωPBE): 8.94 eV, indirect, from a point near k = (0.47, 0.42, −0.15) to the zone-boundary point k = (0.5, 0.5, 0). At their nearest, the two edges' k-points lie 0.14 Å⁻¹ apart. The least direct gap is 8.97 eV, at the zone-boundary point k = (0.5, 0.5, 0). Spin–orbit coupling, which is left out, may narrow this gap. In our tests on 186 insulators with lead, pooled over methods from PBE and r²SCAN to hybrids and G₀W₀, it took 0.3 eV off the gap in the median, and up to 1.4. r²SCAN's own gap is 3.05 eV, from a point near k = (0.47, 0.42, −0.15) to a point near k = (0, 0.25, 0), and its least direct gap is 3.08 eV. Here k is in the reciprocal axes of the conventional cell."]}, "run_times": {"this_calculation": ["LC-ωPBE single point (46 atoms, 9 k-points): 8.0 min on 16 vCPUs (Intel Xeon).", "The DFT code, double-range-separated hybrid single point with band energies (46 atoms, 9 k-points, bands at 9 k-points): 5.9 min on 32 vCPUs (AMD EPYC).", "Together these used 5.3 vCPU-hours."]}}